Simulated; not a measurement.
{"formula": "Cr3Al", "space_group": "Pm-3n", "property": "magnetic ordering temperature, exchange couplings and magnons", "method": {"name": "r²SCAN linear response, with a classical Monte Carlo", "program": "The DFT code and UppASD 6.0.2"}, "notes": ["The spins are turned slightly, with all the electrons free to relax, and the energy is mapped on E = −Σ J e·e over pairs of unit vectors, so a positive J favours parallel spins.", "The Curie–Weiss temperature is much rougher than an ordering temperature, and can have the wrong sign where couplings compete.", "A coupling's neighbours are the number of such pairs that an atom of its first site has, on average.", "The remaining notes are on the crystal's structure and ground state.", "r²SCAN puts the magnetic metals Cr, Fe and Co too low in energy beside many of their compounds, so one that has been made can seem unstable, most of all where that element is among its competing phases.", "r²SCAN can give a metal moments that are too large, or that the real one lacks, and can choose the wrong order.", "r²SCAN's large moments on Cr made several metals' volumes over 5% too large in our tests."], "caution": "Some of these results are doubtful; see the notes after them.", "values": {"neel_temperature_K": 839, "mean_field_temperature_K": 2010, "curie_weiss_temperature_K": -3500, "model_keeps_the_order": true, "magnon_bandwidth_meV": 522, "fastest_magnon_speed_km_per_s": 130, "mean_spins_with_what_they_induce_μB": {"Cr": 3.13}, "chief_couplings": [{"pair": "Cr–Cr", "distance_Å": 2.44, "neighbours": 2, "spins": "opposed", "J_meV": -225.7}, {"pair": "Cr–Cr", "distance_Å": 2.99, "neighbours": 4, "spins": "opposed", "J_meV": -81.2}, {"pair": "Cr–Cr", "distance_Å": 2.99, "neighbours": 2, "spins": "parallel", "J_meV": -38.3}, {"pair": "Cr–Cr", "distance_Å": 2.99, "neighbours": 2, "spins": "parallel", "J_meV": -8.9}, {"pair": "Cr–Cr", "distance_Å": 4.57, "neighbours": 4, "spins": "parallel", "J_meV": -3.3}, {"pair": "Cr–Cr", "distance_Å": 4.57, "neighbours": 8, "spins": "opposed", "J_meV": -2.1}, {"pair": "Cr–Cr", "distance_Å": 4.57, "neighbours": 4, "spins": "parallel", "J_meV": 1.2}, {"pair": "Cr–Cr", "distance_Å": 5.46, "neighbours": 2, "spins": "opposed", "J_meV": -15.8}, {"pair": "Cr–Cr", "distance_Å": 5.46, "neighbours": 6, "spins": "opposed", "J_meV": -3.5}, {"pair": "Cr–Cr", "distance_Å": 5.72, "neighbours": 2, "spins": "parallel", "J_meV": -6.3}, {"pair": "Cr–Cr", "distance_Å": 5.72, "neighbours": 4, "spins": "opposed", "J_meV": -2.9}, {"pair": "Cr–Cr", "distance_Å": 5.72, "neighbours": 2, "spins": "parallel", "J_meV": -0.4}, {"pair": "Cr–Cr", "distance_Å": 6.68, "neighbours": 8, "spins": "opposed", "J_meV": 3.3}, {"pair": "Cr–Cr", "distance_Å": 6.68, "neighbours": 8, "spins": "parallel", "J_meV": 1.5}]}, "structure": {"cell": {"a": 4.88}, "sites": [["Cr", "6c", 0.25, 0, 0.5], ["Al", "2a", 0, 0, 0]], "relaxed_in": "r²SCAN", "starting_structure": "a calculated one from the Alexandria database"}, "ground_state": {"method": "r²SCAN", "program": "dft", "energy_above_hull_meV_per_atom": 141, "magnetic_order": "antiferromagnetic"}, "notes_on_the_results": {"notes": ["The state that began with all its spins parallel has lost its moments, and lies 157 meV per spin above this order in r²SCAN, which is far less than parallel spins do in the model. So its spins don't follow the model, and none of these values can be relied on.", "In this calculation it is a metal.", "All of one atom's couplings add up to: Cr +742 meV. In such a sum each counts as positive where it favours this order. The model fades them out between 12 and 24 Å, and each sum is of the faded ones, though the chief couplings are given whole. Pairs that the crystal's symmetry relates have different couplings in this order, which no Heisenberg model on a rigid lattice would give. One cause may be that the order strains the cell, so that the pairs' lengths differ from those listed by up to 0.14 Å. The couplings are therefore averaged for all but the magnons, and then add up to: Cr +520 meV. In the model, parallel spins lie 712 meV per spin above this order, with the structure held.", "In the model this order is stable against every small turn, so no spiral, canting or other order lies lower.", "Couplings that oppose this order cancel 37% of those that favour it. The Monte Carlo's figure is sensitive to errors in that share.", "The magnons are from linear spin-wave theory without anisotropy. The higher magnons would be broadened by the electrons' spin flips.", "The response is on a k-mesh of 686 points, with a smearing of 0.1 eV.", "A metal's distant couplings converge slowly. In our test on 142 metals of up to 16 atoms, by the force theorem, a k-mesh 1.5 times as fine, with the couplings faded out by 36 Å, changed the mean-field temperature by a median 1%. It changed those stiffnesses and magnon speeds that we would give as values by a median 3%, and one in ten by over 14%, and it reversed the order's stability against small turns in 9 of the metals.", "The remaining notes are on the crystal's structure and ground state.", "In its magnetic order, a distortion strains the crystal by up to 0.6% and shifts atoms by up to 0.09 Å, which is averaged out in the structure that is given."]}, "run_times": {"this_property": ["r²SCAN single point (8 atoms, 128 k-points, spin-polarised, light settings): 9 s on 4 vCPUs (AMD EPYC).", "r²SCAN single point with exchange couplings (8 atoms, 686 k-points, spin-polarised): 16 min on 8 vCPUs (Intel Xeon).", "UppASD, classical Heisenberg Monte Carlo temperature scan with the model's ground state and spin waves (6 spins and 8,886 couplings per cell, supercells of some thousands of spins): 17 min on 4 vCPUs (Intel Xeon).", "Together these used 3.3 vCPU-hours."]}}